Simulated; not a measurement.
{"material": "amorphous SiO₂/largely crystalline HfO₂ with an oxide layer of 75% Sc and 25% Sm", "family": "dipole layers between amorphous silica and largely crystalline hafnia", "design": {"dopant": "Sm", "codopant": "Sc", "share": 75}, "added_cations_1e14_per_cm2": {"Sc": 5.44, "Sm": 1.81}, "method": "Learned potentials made this structure. NEP89 quenched the two films, and PET-MAD relaxed them, and then, with every mass set to 25 u, melted the middle of the stack at 5000 K, held it at 3200 K for 4.5 ps, cooled it to 1400 K in 9 ps and then to 100 K, and relaxed it. r²SCAN in our DFT code at 500 eV (PAW, Γ point, dipole correction) then relaxed it for up to 12 steps, towards 0.12 eV/Å. Atoms tagged 0 stayed where the potentials put them, and those tagged 2 moved as one body. The undoped stacks' and crystalline oxides' values were calculated beforehand in our DFT code, with the same PAW files. A threshold shift is the vacuum step of a blank, which is the same stack with a layer of HfO₂, less this stack's. The learned potential is poor for open 4f shells, so it melted Y in place of Sm, and only the DFT relaxation tells the two apart. There Sm is trivalent, with its 4f electrons held in the core, so their levels are left out of the gap.", "check_against_measurements": "This method missed its check: for six elements, differences between mean shifts were 0.32 V off, where 0.25 was allowed and predicting no change gives 0.44. That supports a large change's direction, and not its size. The other quantities are unchecked. Measured with Sc alone, in other stacks: −0.05 V for a whole film of its oxide, with fixed charge taken out (Adachi et al., ECS Transactions 11(4), 157, 2007). No measured shift was compared for Sm.", "limits": "There is no silicon channel, gate metal or fixed charge, and the layer was put at the interface by hand. The potentials have no explicit long-range electrostatics. PET-MAD's energies favour large dipoles more than r²SCAN's do, so it probably exaggerates differences between layers. The slab's free faces can set its gap. The melt's height is fixed by an assumed volume for each oxide, which the added thickness mostly repeats.", "note": "This is one small glass. Its step scatters from glass to glass by 0.6 to 1.2 V, depending on the layer, so only the mean of many is a prediction. A state's shares are as our DFT code divides it among the atoms, and another division would give other shares.", "caution": "Some of these results are doubtful; see the notes after them.", "zero_of_the_shifts": "The blank only adds HfO₂ to HfO₂, which should shift nothing, yet its vacuum step lies 0.26 ± 0.05 V from that of the stack with no layer, for an unknown cause. So the zero of these shifts is unsure by about that much, and those from the blank were mostly more negative than the measured ones. This layer's mean shift is negative from the blank and positive from the stack with no layer, so the calculation doesn't show which way it moves a threshold.", "threshold_shift_of_all_cells_V": {"mean": -0.193, "standard_error": 0.064, "cells": 128, "mean_from_the_stack_with_no_layer": 0.072}, "r2SCAN": {"vacuum_step_hafnia_less_silica_eV": -1.097, "slab_gap_eV": 4.082, "highest_filled_state_shares": {"O": 0.95, "Si": 0.0, "Hf": 0.03, "Sc": 0.01, "Sm": 0.0}, "lowest_empty_state_shares": {"O": 0.43, "Si": 0.0, "Hf": 0.55, "Sc": 0.0, "Sm": 0.01}, "threshold_shift_V": -0.286, "largest_force_left_eV_per_angstrom": 0.118, "dopants": {"Sc": {"effective_coordination_number": 4.89, "oxygen_bond_angstrom": 2.077, "share_of_its_oxygens_on_Si": 0.5, "share_of_its_oxygens_on_Hf": 0.64}, "Sm": {"effective_coordination_number": 5.38, "oxygen_bond_angstrom": 2.361, "share_of_its_oxygens_on_Si": 0.33, "share_of_its_oxygens_on_Hf": 0.75}}, "Si_O_Si_bridges": 40, "oxygens_on_one_Si": 16, "O_O_bonds": 0}, "structure_from_the_learned_potentials": {"cell_angstrom": [10.5, 10.5, 29.0], "elements": "O O O O O O O O Si O Si O O O Si O Si O O Si O Si O O Si Si Si O O O Si O O O Si O Si O O O Si O O O O O O O O Si Si Si Si O Si O O O O Si O O Si O Si O Si O O O Si Si Hf O O Hf Hf O O O O Hf O O O O O Hf O Hf O O O O Hf O O Hf O Hf O Hf O O O O O O Hf O O O O Hf Hf Hf O Hf O O Hf O O O Hf O Hf O O O Hf Hf O O Hf O Hf O O O Hf O Hf O Sc O O O O Sc O Sc Sc O Sm O O O Sc Sm Sc O O O", "tags": "00101010110110110010100000011110010101010110100010100010111100111010101121212222121221211112112121121212221122221211212211212212212211211112121111111111111111111111", "positions_angstrom": [[5.346, 7.885, 5.552], [6.791, 5.822, 5.952], [6.022, 1.034, 10.065], [0.037, 2.566, 6.768], [5.271, 6.338, 11.229], [3.437, 4.273, 8.186], [9.985, 2.915, 11.44], [1.665, 0.792, 5.799], [4.28, 7.629, 11.48], [8.458, 0.55, 10.505], [1.586, 2.216, 6.562], [5.497, 3.708, 10.638], [7.388, 5.216, 10.013], [2.336, 8.826, 7.298], [7.168, 0.03, 9.516], [1.551, 3.306, 9.773], [7.77, 0.373, 6.4], [4.191, 5.452, 5.928], [7.714, 7.379, 15.625], [1.474, 7.513, 7.774], [10.19, 0.663, 12.568], [8.383, 5.905, 6.222], [7.542, 0.557, 7.996], [5.347, 9.317, 7.748], [9.937, 8.491, 6.012], [5.214, 8.133, 8.862], [2.143, 9.734, 5.937], [0.792, 3.514, 15.594], [8.018, 2.092, 12.785], [4.088, 8.22, 9.954], [10.268, 6.998, 13.39], [5.153, 6.782, 7.947], [8.458, 3.424, 8.087], [3.474, 3.33, 16.15], [2.932, 2.97, 9.001], [0.167, 7.435, 11.855], [5.375, 6.476, 6.35], [3.083, 0.519, 13.602], [8.534, 5.994, 7.847], [2.781, 7.114, 11.783], [9.028, 3.075, 6.589], [5.26, 1.806, 12.443], [9.938, 4.86, 9.674], [8.937, 9.77, 6.101], [7.927, 3.759, 14.92], [9.098, 7.178, 5.475], [3.725, 9.862, 5.496], [1.899, 6.135, 6.994], [9.387, 5.636, 13.564], [8.52, 4.809, 8.957], [6.244, 5.05, 11.138], [2.922, 4.879, 6.756], [5.168, 9.394, 6.119], [10.449, 7.977, 7.466], [7.687, 8.328, 14.266], [0.84, 8.941, 5.232], [6.654, 8.945, 9.644], [1.525, 9.402, 15.09], [9.354, 8.409, 13.902], [1.969, 2.711, 16.391], [6.382, 10.398, 5.686], [2.355, 1.893, 7.948], [1.403, 6.745, 11.025], [3.745, 2.112, 10.079], [5.164, 2.142, 10.834], [8.192, 1.866, 5.892], [2.722, 10.499, 15.065], [2.261, 3.598, 5.964], [1.484, 7.141, 9.418], [8.988, 4.465, 5.737], [0.41, 4.003, 10.601], [9.084, 1.457, 11.711], [3.913, 2.437, 23.342], [5.454, 4.711, 14.741], [2.624, 4.19, 23.712], [8.886, 7.526, 17.4], [1.247, 4.189, 22.242], [0.125, 9.44, 21.946], [7.905, 5.933, 21.752], [7.899, 9.434, 21.751], [2.156, 5.767, 17.466], [3.91, 9.437, 23.343], [9.221, 3.702, 18.998], [5.378, 5.938, 21.945], [5.064, 7.688, 23.764], [6.813, 4.321, 20.12], [2.651, 9.438, 21.76], [6.404, 2.978, 13.835], [4.229, 9.939, 15.495], [2.245, 6.021, 19.586], [6.613, 0.708, 20.176], [7.869, 7.686, 23.704], [7.701, 6.12, 18.289], [7.04, 9.788, 14.482], [1.246, 7.69, 22.244], [8.966, 8.215, 19.458], [2.618, 0.688, 23.714], [0.106, 9.471, 19.355], [1.404, 7.95, 20.107], [3.915, 5.937, 23.34], [1.386, 4.237, 20.197], [6.498, 4.189, 22.237], [1.504, 0.354, 19.984], [10.31, 7.69, 23.768], [5.066, 4.188, 23.765], [2.621, 7.69, 23.716], [2.757, 8.713, 17.622], [5.293, 6.657, 17.325], [9.158, 9.437, 23.335], [2.655, 5.941, 21.759], [0.128, 2.44, 21.946], [5.374, 9.44, 21.947], [9.13, 0.45, 19.409], [9.16, 2.439, 23.336], [5.209, 2.384, 17.238], [1.47, 7.459, 16.239], [5.061, 0.689, 23.767], [4.234, 5.296, 16.203], [7.868, 0.69, 23.7], [10.308, 0.689, 23.764], [4.518, 8.465, 16.883], [1.04, 6.957, 14.336], [7.871, 4.191, 23.713], [7.794, 9.385, 17.394], [6.491, 0.69, 22.235], [7.902, 2.447, 21.752], [7.212, 9.389, 19.422], [0.13, 5.941, 21.951], [10.312, 4.187, 23.766], [10.2, 6.285, 16.471], [1.245, 0.689, 22.242], [9.16, 5.937, 23.338], [3.934, 7.163, 19.604], [3.832, 4.602, 19.552], [6.494, 7.689, 22.234], [6.478, 7.603, 20.147], [5.493, 5.809, 19.219], [10.445, 6.032, 19.024], [6.841, 4.634, 12.576], [2.653, 2.436, 21.76], [8.695, 5.488, 19.826], [5.375, 2.44, 21.947], [8.046, 2.11, 19.552], [9.358, 0.994, 15.32], [10.342, 10.225, 14.244], [7.05, 7.34, 13.211], [1.175, 5.154, 11.451], [4.056, 1.654, 18.6], [1.53, 2.942, 17.928], [7.656, 0.532, 16.156], [4.759, 8.793, 12.46], [2.743, 2.795, 19.636], [7.369, 5.707, 14.307], [2.119, 1.148, 16.037], [3.418, 9.384, 19.686], [5.932, 1.671, 15.325], [5.323, 9.426, 18.45], [7.122, 1.819, 17.748], [4.977, 10.404, 13.509], [9.749, 3.348, 14.029], [0.261, 4.625, 17.643], [3.463, 7.086, 15.608], [0.135, 8.71, 17.462], [5.461, 4.269, 17.589]]}, "structure_after_r2SCAN": {"cell_angstrom": [10.5, 10.5, 29.0], "elements": "O O O O O O O O Si O Si O O O Si O Si O O Si O Si O O Si Si Si O O O Si O O O Si O Si O O O Si O O O O O O O O Si Si Si Si O Si O O O O Si O O Si O Si O Si O O O Si Si Hf O O Hf Hf O O O O Hf O O O O O Hf O Hf O O O O Hf O O Hf O Hf O Hf O O O O O O Hf O O O O Hf Hf Hf O Hf O O Hf O O O Hf O Hf O O O Hf Hf O O Hf O Hf O O O Hf O Hf O Sc O O O O Sc O Sc Sc O Sm O O O Sc Sm Sc O O O", "tags": "00101010110110110010100000011110010101010110100010100010111100111010101121212222121221211112112121121212221122221211212211212212212211211112121111111111111111111111", "positions_angstrom": [[5.346, 7.885, 5.552], [6.791, 5.822, 5.952], [5.96, 0.854, 10.022], [0.037, 2.566, 6.768], [5.189, 6.146, 11.191], [3.437, 4.273, 8.186], [9.932, 2.836, 11.304], [1.665, 0.792, 5.799], [4.266, 7.485, 11.457], [8.457, 0.412, 10.433], [1.586, 2.216, 6.562], [5.635, 3.551, 10.465], [7.412, 5.238, 10.017], [2.336, 8.826, 7.298], [7.164, -0.072, 9.47], [1.544, 3.287, 9.747], [7.77, 0.373, 6.4], [4.191, 5.452, 5.928], [7.732, 7.162, 15.506], [1.474, 7.513, 7.774], [10.262, 0.613, 12.447], [8.383, 5.905, 6.222], [7.542, 0.557, 7.996], [5.347, 9.317, 7.748], [9.937, 8.491, 6.012], [5.214, 8.133, 8.862], [2.143, 9.734, 5.937], [0.85, 3.278, 15.483], [8.011, 1.908, 12.676], [4.096, 8.153, 9.96], [10.215, 6.838, 13.248], [5.153, 6.782, 7.947], [8.458, 3.424, 8.087], [3.495, 2.981, 15.989], [2.932, 2.97, 9.001], [0.112, 7.35, 11.736], [5.375, 6.476, 6.35], [3.077, 0.35, 13.471], [8.534, 5.994, 7.847], [2.752, 7.022, 11.754], [9.028, 3.075, 6.589], [5.244, 1.701, 12.361], [9.955, 4.863, 9.637], [8.937, 9.77, 6.101], [7.936, 3.573, 14.822], [9.098, 7.178, 5.475], [3.725, 9.862, 5.496], [1.899, 6.135, 6.994], [9.312, 5.501, 13.394], [8.52, 4.809, 8.957], [6.243, 4.923, 11.078], [2.922, 4.879, 6.756], [5.168, 9.394, 6.119], [10.449, 7.977, 7.466], [7.669, 8.116, 14.155], [0.84, 8.941, 5.232], [6.673, 8.837, 9.598], [1.532, 9.122, 14.869], [9.326, 8.24, 13.783], [1.985, 2.406, 16.248], [6.382, 10.398, 5.686], [2.355, 1.893, 7.948], [1.387, 6.666, 10.98], [3.725, 2.098, 10.075], [5.175, 2.034, 10.76], [8.192, 1.866, 5.892], [2.707, 10.236, 14.895], [2.261, 3.598, 5.964], [1.496, 7.097, 9.391], [8.988, 4.465, 5.737], [0.385, 3.959, 10.554], [9.097, 1.34, 11.606], [3.876, 2.22, 23.133], [5.436, 4.458, 14.625], [2.586, 3.973, 23.503], [8.953, 7.239, 17.261], [1.21, 3.972, 22.034], [0.088, 9.222, 21.737], [7.868, 5.715, 21.543], [7.862, 9.217, 21.542], [2.178, 5.489, 17.288], [3.872, 9.22, 23.134], [9.218, 3.45, 18.817], [5.341, 5.721, 21.736], [5.026, 7.47, 23.555], [6.799, 4.091, 19.928], [2.614, 9.22, 21.551], [6.412, 2.791, 13.763], [4.207, 9.693, 15.32], [2.267, 5.836, 19.39], [6.577, 0.47, 19.969], [7.832, 7.469, 23.495], [7.681, 5.882, 18.127], [7.013, 9.565, 14.382], [1.209, 7.473, 22.035], [8.99, 7.979, 19.299], [2.581, 0.47, 23.505], [0.116, 9.234, 19.165], [1.38, 7.724, 19.906], [3.878, 5.72, 23.131], [1.348, 4.041, 19.961], [6.461, 3.972, 22.028], [1.461, 0.154, 19.794], [10.273, 7.473, 23.559], [5.028, 3.971, 23.556], [2.584, 7.473, 23.507], [2.794, 8.465, 17.388], [5.285, 6.354, 17.12], [9.121, 9.22, 23.126], [2.618, 5.724, 21.55], [0.09, 2.222, 21.737], [5.337, 9.222, 21.738], [9.11, 0.211, 19.254], [9.122, 2.221, 23.127], [5.202, 2.073, 17.099], [1.48, 7.182, 16.036], [5.024, 0.471, 23.558], [4.184, 4.994, 16.075], [7.831, 0.473, 23.491], [10.271, 0.471, 23.555], [4.534, 8.166, 16.646], [1.016, 6.712, 14.145], [7.834, 3.974, 23.504], [7.93, 9.152, 17.225], [6.454, 0.472, 22.026], [7.864, 2.229, 21.543], [7.248, 9.165, 19.214], [0.093, 5.723, 21.742], [10.275, 3.97, 23.557], [10.226, 5.98, 16.282], [1.207, 0.472, 22.033], [9.122, 5.719, 23.129], [3.945, 6.961, 19.366], [3.83, 4.39, 19.392], [6.456, 7.472, 22.025], [6.468, 7.395, 19.941], [5.502, 5.593, 19.027], [10.384, 5.827, 18.791], [6.817, 4.446, 12.498], [2.616, 2.218, 21.552], [8.684, 5.236, 19.646], [5.338, 2.222, 21.738], [8.043, 1.866, 19.377], [9.373, 0.745, 15.176], [10.367, 10.039, 14.067], [7.012, 7.129, 13.116], [1.149, 5.074, 11.449], [4.038, 1.336, 18.473], [1.559, 2.652, 17.781], [7.678, 0.273, 16.016], [4.79, 8.617, 12.447], [2.757, 2.604, 19.469], [7.327, 5.502, 14.234], [2.045, 0.841, 15.887], [3.496, 9.331, 19.445], [5.919, 1.407, 15.174], [5.433, 9.181, 18.12], [7.123, 1.559, 17.583], [4.999, 10.28, 13.419], [9.821, 3.214, 13.859], [0.287, 4.328, 17.52], [3.463, 6.783, 15.404], [0.181, 8.424, 17.278], [5.423, 3.955, 17.448]]}, "notes_on_the_results": {"known_limit": "Where our DFT code holds a lanthanide's 4f shell in the core, it uses pslibrary's PAW files with an added f projector. That projector was set by agreement with VASP, so a repeat in VASP isn't wholly independent. "}, "run_times": ["melt and quench of 2 cells with the learned potential PET-MAD, 64 runs (164 atoms): 2,531 to 5,647 s each on 4 vCPUs (AMD EPYC, Intel Xeon).", "r²SCAN relaxation in our DFT code, 128 runs (164 atoms): 131 to 772 s each on 16 vCPUs (AMD EPYC, Intel Xeon).", "HSE06 single point in our DFT code, 4 runs (164 atoms): 539 to 1,003 s each on 16 vCPUs (AMD EPYC, Intel Xeon)."]}